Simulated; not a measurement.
{"formula": "Mg3TeO6", "space_group": "R3", "property": "point defect", "of": {"defect": "Te on Mg's site", "site": ["Mg", "3a", 0, 0, 0.2104]}, "method": {"name": "r²SCAN supercell at one k-point, searched from several starting structures in PBEsol, corrected for its size, and set against HSE06's band edges", "program": "VASP 6.6.1, with our DFT code for the band edges and the permittivity, and pydefect 0.10.1 for the correction"}, "notes": ["The remaining notes are on the crystal's structure and ground state.", "The gap in r²SCAN is typically 20 to 30% too narrow, by our tests."], "caution": "Some of these results are doubtful; see the notes after them.", "structure": {"cell": {"a": 5.146, "c": 13.839}, "sites": [["Mg", "3a", 0, 0, 0], ["Mg", "3a", 0, 0, 0.2104], ["Mg", "3a", 0, 0, 0.4938], ["Te", "3a", 0, 0, 0.6991], ["O", "9b", 0.0352, 0.6983, 0.7698], ["O", "9b", 0.0451, 0.372, 0.2761]], "relaxed_in": "r²SCAN", "starting_structure": "a calculated one from the Open Quantum Materials Database"}, "values": {"host_band_gap_eV": 5.04, "stable_charges": [2, 0], "further_charges_may_be_stable": true, "transition_levels": [{"charges": "+2/0", "above_valence_band_eV": 3.79, "below_conduction_band_eV": 1.25}], "formation_energy_with_fermi_level_at_valence_band_top_eV": {"+2": -3.2, "+1": 0.69, "0": 4.38}, "formation_energy_with_fermi_level_in_mid_gap_eV": 1.84, "growth_for_these_energies": {"favours_the_defect": "most", "chemical_potentials_from_elements_at_0_K_eV": {"Te": 0.0, "Mg": -4.18}, "in_equilibrium_with": ["elemental Te", "solid Mg₂Te₃O₈ from the Materials Project"]}, "opposite_growth": {"chemical_potentials_from_elements_at_0_K_eV": {"Te": -2.12, "Mg": -4.85}, "in_equilibrium_with": ["O₂ gas at 1000 K and 1 bar", "solid MgO from the Materials Project"], "adds_to_formation_energy_eV": 1.46}}, "ground_state": {"method": "r²SCAN", "program": "our DFT code", "energy_above_hull_meV_per_atom": 10, "magnetic_order": "none"}, "notes_on_the_results": {"notes": ["Charges from +4 to −4 were calculated, in a supercell of 80 atoms whose images lie 10.3 Å apart. There, at one mean-value k-point, away from Γ, VASP relaxed 38 defect structures with PBEsol, and then, with r²SCAN, the best at each charge that the defect held. A relaxation stops, often at its first step in the second functional, once it is predicted to gain under 4 meV more in the first or 8 meV in the second, and that gain is counted. One that runs out of steps may have up to 50 meV left. The size correction (after Kumagai and Oba) uses a static permittivity of 8.3 to 10.4 by axis. Of three sites it is on the one that is lowest at a charge of +4, by 1.02 and 1.10 eV in PBEsol. Its other charges were started only there, and on another site its levels may differ.", "Aligned by the mean electrostatic potential, HSE06's valence-band top lies 0.87 eV below r²SCAN's, and its conduction-band bottom 0.28 eV above r²SCAN's, whose gap is 3.89 eV with the supercell's settings. These values leave out spin–orbit coupling, which hardly changes the ground state's gap. Unless it is said below, a deep level stays put while those edges move, so its depth changes by that edge's shift.", "The level (+2/0) takes more than one electron at once, but there the charge +1 lies 0.09 eV higher, so near that a negative U isn't shown.", "At a charge of +4, it has 6 O at 1.91 to 1.99 Å, where Mg had 6 O at 2.02 to 2.20 Å. At a charge of +2, it has 6 O at 2.06 to 2.25 Å, where Mg had 6 O at 2.02 to 2.20 Å. At a charge of 0, it has 5 O at 1.88 to 2.28 Å, where Mg had 6 O at 2.02 to 2.20 Å (of which 1 O is now 2.32 Å away). At a charge of −2, it has 4 O at 1.89 to 2.27 Å, where Mg had 6 O at 2.02 to 2.20 Å (of which 2 O are now 2.42 Å away).", "At a charge of −4 it or the atoms near it can rearrange, but the best such structure that was found misses being stable by 0.07 eV where it comes nearest: it has 4 O at 1.88 to 2.30 Å, where Mg had 6 O at 2.02 to 2.20 Å (of which 2 O are now 2.47 to 2.59 Å away), and lies 0.3 Å off the site, and 3 O atoms have moved 0.6 to 0.7 Å off their sites.", "The following capture's numbers are only for information, and aren't settled, since the energy of one of its two charges isn't. At a charge of +4 the defect can capture an electron from the conduction-band bottom, which frees 3.15 eV. The atoms then move, by 1.7 amu^½ Å in mass-weighted distance, and give 1.11 eV to phonons, so the emission peaks at 2.04 eV. Of that relaxation, 0.25 eV is the correction for the cell's size, mostly for the ions' polarisation beyond it. The motion and its forces are only those within the cell. By the forces that set off that motion, the phonons' mean energy is 63 meV, and so the Huang–Rhys factor is 18. That makes the band 0.62 eV wide at half its height in the cold, and 0.68 eV at 300 K. The two states' parabolas cross 0.94 eV up, which is the classical barrier to capture without light. Any error in HSE06's gap passes into these energies. This capture is at the level (+4/+3), 1.89 eV above the valence-band top and 3.15 eV below the conduction-band bottom. That isn't among the levels above, since the state at a charge of +3 misses being stable by 0.17 eV where it comes nearest. In that state, with one unpaired electron and 82% of the atoms' spin on one Te and six O, it has 6 O at 2.01 to 2.12 Å, where Mg had 6 O at 2.02 to 2.20 Å.", "At a charge of +4, but for the move of the valence-band top to HSE06's, holes are bound hardly more deeply than in the perfect crystal, if at all, and may lie on the host. So that charge isn't counted. At a charge of −2, but for the move of the conduction-band bottom to HSE06's, electrons are bound hardly more deeply than in the perfect crystal, if at all, and may lie on the host. So that charge isn't counted. Whether a charge more positive than +2 is stable isn't known, since that turns on an energy that this method can't give. Whether a charge more negative than 0 is stable isn't known, since that turns on an energy that this method can't give.", "These numbers aren't settled, and are only for information. With the Fermi level at the valence-band top, the formation energy came out at −6.64 eV at a charge of +4, −4.75 eV at +3, 8.89 eV at −1, 13.28 eV at −2, 18.41 eV at −3 and 23.42 eV at −4. Counted from the valence-band top, the runs put the level (+4/+2) at 1.72 eV and the level (0/−2) at 4.45 eV.", "O₂ is taken as no richer than at 1000 K and 1 bar, and all else is at 0 K. With the Fermi level less than 1.60 eV above the valence-band top its energy is below zero, so it would form until it had pushed the Fermi level back.", "Only the nearest neighbours are listed, so longer bonds may be left out. HSE06 often makes so wide a gap too narrow, by a few tenths of an eV or, in the widest, by over 2 eV, so levels may lie further from one edge or both than is given, and one just inside the true gap may be missed. The edges' error also passes into the formation energies of charged states, and of those with a shallow or localised carrier.", "The remaining notes are on the crystal's structure and ground state.", "The crystal lies 10 meV per atom above another structure of this formula, one from the Materials Project in space group R-3."], "on_the_method": {"known_error": "This sort of defect wasn't checked systematically, but donors' levels deeper than 0.1 eV were 0.4 eV from measured ones on average, and anion vacancies' 0.6 eV; formation energies were 0.5 eV off for Schottky and Frenkel pairs, nearly all in halides, and a like calculation of neutral oxygen vacancies was 0.8 eV off."}}, "run_times": {"this_property": ["Our DFT code, r²SCAN single point (10 atoms, 98 k-points): 8 s on 4 vCPUs (Intel Xeon).", "Our DFT code, HSE06 single point with band energies (10 atoms, 4×4×4 k-mesh, bands at 2 k-points): 26 s on 16 vCPUs (Intel Xeon).", "Our DFT code, r²SCAN single point with band energies (10 atoms, 6×6×6 k-mesh, bands at 4 k-points): 10 s on 4 vCPUs (Intel Xeon).", "Our DFT code, r²SCAN DFPT Γ-point phonons, permittivity and Born charges with their ground state (10 atoms, 98 k-points, further k-points of its own for the field's response): 26 s on 16 vCPUs (Intel Xeon).", "pydefect, finite-size charge corrections, 41 runs: 2 to 3 s each on 4 vCPUs, summing to 85 s.", "Its runs, timed or not, include those on the perfect crystal, and any on an element, but not those behind its hull of competing phases."]}}